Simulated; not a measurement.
{"formula": "CaScAu4Zn2", "space_group": "R-3m", "property": "plasma frequency and Fermi velocity", "method": {"name": "r²SCAN", "program": "The DFT code and BoltzTraP2 26.3.1", "known_error": "In our tests on 28 metals, its plasma frequencies missed the measured ones by 13% in the median and were mostly too high, most of all in the magnets Fe and FeSn, at 1.7 and 2.6 times the measured."}, "notes": ["BoltzTraP2 interpolated the bands from 7595 irreducible k-points. The sums over the Fermi surface are at 300 K, without spin–orbit coupling. The plasma frequency is Drude's, unscreened. All electrons are taken to have one mean free path λ, which isn't calculated. Correlations that make electrons heavier are left out."], "structure": {"cell": {"a": 4.542, "c": 25.531}, "sites": [["Ca", "3a", 0, 0, 0], ["Sc", "3b", 0, 0, 0.5], ["Au", "6c", 0, 0, 0.122], ["Au", "6c", 0, 0, 0.3928], ["Zn", "6c", 0, 0, 0.2418]], "relaxed_in": "r²SCAN", "starting_structure": "a calculated one from the Alexandria database"}, "values": {"plasma_frequency_eV": 5.56, "rms_fermi_velocity_1e5_m_per_s": 6.97, "resistivity_times_mean_free_path_1e-16_ohm_m2": 12.0, "lowest_plasma_frequency_eV": 3.81, "highest_plasma_frequency_eV": 6.26, "resistivity_times_mean_free_path_along_best_axis_1e-16_ohm_m2": 9.69, "resistivity_times_mean_free_path_along_worst_axis_1e-16_ohm_m2": 22.6}, "ground_state": {"method": "r²SCAN", "program": "dft", "energy_above_hull_meV_per_atom": 86, "magnetic_order": "none"}, "notes_on_the_results": {"notes": ["The plasma frequency is 6.26 eV in the ab plane and 3.81 along c, with a root mean square of 5.56. On their own k-mesh, these sums have 0.46 states per eV and atom at the Fermi level.", "The resistivity times λ is 9.69 × 10⁻¹⁶ Ω m² in the ab plane and 22.6 along c, with a harmonic mean of 12.0."]}, "run_times": {"this_property": ["r²SCAN single point with band energies, 2 runs (8 atoms, 338 k-points): 19 s (bands at 58 k-points) and 27 s (bands at 144 k-points) on 4 vCPUs (AMD EPYC).", "r²SCAN single point with band energies, 16 runs (8 atoms, 338 k-points): from 12 s (bands at 320 k-points) to 38 s (bands at 1,265 k-points) on 16 vCPUs (AMD EPYC), summing to 5.8 min.", "BoltzTraP2, band interpolation and Boltzmann transport, 5 runs (8 atoms, 6 bands): from 8 s (58 irreducible k-points) to 52 s (2,891 irreducible k-points) on 4 vCPUs (Intel Xeon), summing to 94 s.", "BoltzTraP2, band interpolation and Boltzmann transport (8 atoms, 6 bands, 7,595 irreducible k-points): 3.6 min on 32 vCPUs (Intel Xeon).", "Together these used 3.6 vCPU-hours."]}}